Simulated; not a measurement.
{"formula": "Mg3Ag8", "space_group": "C2/m", "property": "Bader charges", "method": {"name": "r²SCAN, with Bader's analysis of the density", "program": "our DFT code", "known_error": "In our tests on over 100 crystals, our DFT code's and VASP's mean charges of an element differed by 0.01 e in the median, and by about 0.3 e at most, in perchlorates, where our DFT code's match a calculation with all the electrons."}, "notes": ["Sites are numbered by element in the order of the structure's list, and are given only where an element's atoms differ by 0.05 e or more.", "A Bader charge is not an oxidation state: in a salt it's usually smaller, and in an alloy it also counts how the atoms share the space.", "Our own script averages the atoms' charges, and gives any maximum of the density on a bond between two like atoms of a non-metal or metalloid to those atoms.", "Electrons between the atoms, as in an electride, count as an atom's unless the density has a maximum there."], "values": {"mean_charges_e": {"Mg": 1.56, "Ag": -0.59}, "charges_of_unlike_sites_e": {"Ag1": -0.52, "Ag2": -0.52, "Ag3": -0.75, "Ag4": -0.55}, "mean_basin_volumes_Å3": {"Mg": 6.2, "Ag": 21.7}}, "structure": {"cell": {"a": 9.29, "b": 4.062, "c": 10.535, "beta": 104.55}, "sites": [["Mg", "2a", 0, 0, 0], ["Mg", "4i", 0.0971, 0, 0.6421], ["Ag", "4i", 0.1801, 0, 0.2723], ["Ag", "4i", 0.2735, 0, 0.9103], ["Ag", "4i", 0.3659, 0, 0.5452], ["Ag", "4i", 0.4546, 0, 0.1815]], "relaxed_in": "r²SCAN", "starting_structure": "a calculated one from the Alexandria database"}, "ground_state": {"method": "r²SCAN", "program": "our DFT code", "energy_above_hull_meV_per_atom": 3, "magnetic_order": "none"}, "run_times": {"this_property": ["Our DFT code, r²SCAN single point with Bader charges (11 atoms, 540 k-points): 22 s on 16 vCPUs (AMD EPYC)."]}}